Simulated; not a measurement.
{"molecule": "tBuSH", "what": "The cross section and rate for the ionisation of tert-butanethiol by electrons, with its polarisability, in the gas", "formula": "C4H10S", "smiles": "CC(C)(C)S", "about": "Each species is calculated as one molecule in vacuum, in its lowest form found. Molecules are chosen to fill series, and some have never been made.", "series": ["The ions of the thiols RSH, in the gas"], "method": {"structure": "The lowest form found of the neutral, a singlet, from starts that the learned potential OrbMol-v2 proposed. It was relaxed in ωB97X-D3(BJ), in PySCF.", "cross_section": "The binary-encounter-Bethe (BEB) model of Kim and Rudd (Phys. Rev. A 50, 3954), a formula with no fitted constant, on the binding and kinetic energies of Hartree–Fock orbitals from PySCF 2.15.1. Those are in def2-TZVP. The level with the largest share (96%) of the orbital that ωB97X-D3(BJ)'s ion lacks is moved to ωB97M-V's vertical ionisation energy, as is any that lies above that, and the others keep Hartree–Fock's energies, which are often too deep. The rates depend strongly on those levels, so they're rougher than the peak. It's the total over all the ions that a collision gives, but leaves out excitation followed by autoionisation. Orbitals of like energies are listed together. Atoms beyond Ne have that basis uncontracted, and SBKJC core potentials, after Huo and Kim (Chem. Phys. Lett. 319, 576). Ionisation from those cores is left out.", "on_G₀W₀'s_levels": "The same sum, on ωB97X-D3(BJ)'s orbitals in that basis, with their binding energies from PySCF's G₀W₀ (density-fitted, by analytic continuation), and with no level moved. Each estimates a band of the photoelectron spectrum, without spin–orbit coupling, though beyond about 20 eV a real band often breaks up into satellites. Levels that DFT puts deeper than 40 eV only keep DFT's energies, and are marked so. A level's make-up is Löwdin's, in the free atoms' orbitals.", "dipole_and_polarisability": "ωB97M-V without its VV10 term, in PySCF, with all electrons in x2c-TZVPPall and diffuse functions. The polarisability is the electronic part alone, from the dipole in small static fields."}, "checks_against_measurements": ["On 13 measured peak cross sections of main-group molecules (etchants, CO2 and halides of Si, Ga, Ge and Sn), BEB on Hartree–Fock's levels is off by a mean of 1.54 Å² (20.6%), and it misses the limits that were set beforehand (20% in values, 50% in their differences, and 85% of those with the right sign). Its mean signed error is -9.8%, and its largest is 3.71 Å². Its differences between related molecules are 38% off, and 10 of the 11 that are clearly not zero have the right sign. On those 13, BEB on G₀W₀'s levels is off by 22.7%, and misses the limits too. On 7 more (alcohols, oxides of nitrogen and C2H2), which are too few to judge, the two are off by 12.5% and 20.6%, or 16.1% and 19.5% with a rough value for SiMe4.", "The rates, and the cross sections away from the peak, aren't checked.", "On 240 measured photoelectron bands up to 20 eV, of 50 small closed-shell molecules with no metal (matched in order), G₀W₀ is off by a mean of 0.24 eV (1.6%) and at most 1.0 eV, which passes the limit of 3% that was set beforehand. On 58 measured first bands of closed shells, many with heavy atoms, G₀W₀ is off by a mean of 0.15 eV (1.3%) and at most 0.5 eV, which passes the limit of 3% that was set beforehand. Radicals' aren't checked.", "On 16 measured polarisabilities (of hydrides, halides, three metallocenes and OsO4), ωB97M-V is off by a mean of 0.31 Å³ (3.6%), which passes the limit of 6% that was set beforehand, as do its trends. It had no case like this one, so this counts as unchecked."], "vertical_ionisation_energy_eV": {"ωB97M-V": 9.04, "PBE0-D3(BJ)": 8.88, "r²SCAN-D4": 8.84, "B2GP-PLYP-D3(BJ)": 8.96, "CCSD(T)": 9.1}, "Hartree–Fock_orbitals_[binding_eV,kinetic_eV,electrons]": [[9.5, 21.1, 2, "moved to the ionisation energy"], [11.7, 26.1, 2], [13.0, 33.2, 4], [13.8, 25.4, 2], [14.2, 28.5, 2], [15.0, 25.7, 4], [16.6, 25.6, 4], [17.1, 23.5, 2], [20.1, 33.0, 2], [25.6, 20.4, 2], [25.6, 33.6, 4], [30.4, 31.2, 2], [305.8, 435.9, 8]], "BEB_cross_section_Å²": {"10 eV": 0.207, "12 eV": 0.669, "15 eV": 1.92, "20 eV": 5.16, "30 eV": 9.91, "50 eV": 13.8, "70 eV": 14.5, "100 eV": 14.0, "200 eV": 10.9, "500 eV": 6.3, "1000 eV": 3.79}, "its_peak": {"eV": 72, "Å²": 14.5}, "BEB_rate_coefficient_for_Maxwellian_electrons_m³_per_s": {"kT = 2 eV": {"value": 3.8e-16, "with_the_methods'_highest_and_lowest_ionisation_energies": [3.7e-16, 4.2e-16]}, "kT = 3 eV": {"value": 2.9e-15, "with_the_methods'_highest_and_lowest_ionisation_energies": [2.9e-15, 3.1e-15]}, "kT = 5 eV": {"value": 1.9e-14, "with_the_methods'_highest_and_lowest_ionisation_energies": [1.9e-14, 1.9e-14]}, "kT = 10 eV": {"value": 9.9e-14, "with_the_methods'_highest_and_lowest_ionisation_energies": [9.9e-14, 1e-13]}}, "on_G₀W₀'s_levels": {"G₀W₀_levels_[binding_eV,kinetic_eV,electrons,make-up]": [[9.2, 21.5, 2, "92% S 3p"], [11.3, 26.7, 2, "51% S 3p, 30% C 2p"], [12.2, 33.9, 4, "70% C 2p, 24% H 1s"], [13.1, 25.9, 2, "35% H 1s, 32% C 2p"], [13.4, 29.2, 2, "57% C 2p, 41% H 1s"], [14.2, 26.0, 4, "56% C 2p, 34% H 1s"], [15.5, 26.1, 4, "66% C 2p, 26% H 1s"], [16.0, 24.0, 2, "55% C 2p, 27% H 1s"], [18.2, 33.8, 2, "31% C 2p, 29% H 1s"], [22.2, 18.9, 2, "49% S 3s"], [22.6, 35.5, 4, "48% C 2s, 32% H 1s"], [26.1, 31.1, 2, "58% C 2s"], [279.8, 435.5, 8, "99% C 1s", "DFT's"]], "BEB_cross_section_Å²": {"10 eV": 0.172, "12 eV": 0.668, "15 eV": 2.32, "20 eV": 6.04, "30 eV": 11.3, "50 eV": 15.4, "70 eV": 16.0, "100 eV": 15.3, "200 eV": 11.9, "500 eV": 6.81, "1000 eV": 4.09}, "its_peak": {"eV": 69, "Å²": 16.0}, "BEB_rate_coefficient_for_Maxwellian_electrons_m³_per_s": {"kT = 2 eV": 4.2e-16, "kT = 3 eV": 3.3e-15, "kT = 5 eV": 2.2e-14, "kT = 10 eV": 1.1e-13}, "agreement": "Its first level, at 9.16 eV, is 1% above ωB97M-V's vertical ionisation energy. Its peak is 10% above that on Hartree–Fock's levels, and its rate at kT = 3 eV is 13% above theirs."}, "in_ωB97M-V": {"dipole_moment_D": 1.62, "mean_polarisability_Å³": 11.0}, "atoms_in_ωB97X-D3(BJ)_Å": "C 0.000 0.000 0.000; C -1.228 0.695 0.594; C -2.141 1.212 -0.524; C -1.998 -0.257 1.512; S -0.716 2.188 1.524; H 0.563 0.685 -0.652; H 0.678 -0.352 0.794; H -0.309 -0.876 -0.595; H -2.496 0.367 -1.136; H -3.020 1.730 -0.110; H -1.604 1.912 -1.183; H -2.874 0.242 1.951; H -2.343 -1.138 0.944; H -1.360 -0.614 2.336; H 0.051 1.562 2.431", "run_times": ["ωB97X-D3(BJ) relaxations of a neutral species, with its vibrations, and its single points in four functionals and with spin–orbit coupling, and its ions at that structure, its Hartree–Fock orbitals and its dipole in small fields, in PySCF (15 atoms): 544 s on 4 vCPUs (AMD EPYC).", "ωB97X-D3(BJ) single points of a neutral and its cation, with the neutral's Hartree–Fock orbitals and G0W0 levels, in PySCF (15 atoms): 72 s on 4 vCPUs (AMD EPYC)."]}